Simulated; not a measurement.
{"formula": "Au6Zn5", "space_group": "Immm", "property": "plasma frequency and Fermi velocity", "method": {"name": "r²SCAN", "program": "The DFT code and BoltzTraP2 26.3.1", "known_error": "In our tests on 28 metals, its plasma frequencies missed the measured ones by 13% in the median and were mostly too high, most of all in the magnets Fe and FeSn, at 1.7 and 2.6 times the measured."}, "notes": ["BoltzTraP2 interpolated the bands from 1331 irreducible k-points. The sums over the Fermi surface are at 300 K, without spin–orbit coupling. The plasma frequency is Drude's, unscreened. All electrons are taken to have one mean free path λ, which isn't calculated. Correlations that make electrons heavier are left out."], "values": {"plasma_frequency_eV": 7.71, "rms_fermi_velocity_1e5_m_per_s": 12.1, "resistivity_times_mean_free_path_1e-16_ohm_m2": 10.4, "lowest_plasma_frequency_eV": 7.15, "highest_plasma_frequency_eV": 8.16, "resistivity_times_mean_free_path_along_best_axis_1e-16_ohm_m2": 9.3, "resistivity_times_mean_free_path_along_worst_axis_1e-16_ohm_m2": 12.3}, "structure": {"cell": {"a": 4.402, "b": 6.23, "c": 13.085}, "sites": [["Au", "4g", 0, 0.2624, 0], ["Au", "8l", 0, 0.2377, 0.343], ["Zn", "2b", 0, 0.5, 0.5], ["Zn", "4i", 0, 0, 0.1668], ["Zn", "4j", 0.5, 0, 0.3278]], "relaxed_in": "r²SCAN", "starting_structure": "a calculated one from the Alexandria database"}, "ground_state": {"method": "r²SCAN", "program": "dft", "energy_above_hull_meV_per_atom": 21, "magnetic_order": "none"}, "notes_on_the_results": {"notes": ["The plasma frequency is 8.16 eV along b, 7.78 along a and 7.15 along c, with a root mean square of 7.71. On their own k-mesh, these sums have 0.25 states per eV and atom at the Fermi level.", "The resistivity times λ is 9.30 × 10⁻¹⁶ Ω m² along b, 10.1 along a and 12.3 along c, with a harmonic mean of 10.4."]}, "run_times": {"this_property": ["r²SCAN single point with band energies, 8 runs (11 atoms, 243 k-points): from 10 s (bands at 77 k-points) to 29 s (bands at 320 k-points) on 16 vCPUs (AMD EPYC), summing to 2.7 min.", "BoltzTraP2, band interpolation and Boltzmann transport, 4 runs (11 atoms, 6 bands): from 12 s (77 irreducible k-points) to 19 s (1,331 irreducible k-points) on 4 vCPUs (AMD EPYC), summing to 58 s.", "Together these used 47 vCPU-minutes."]}}